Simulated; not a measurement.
{"formula": "LaAgSnTe3", "space_group": "Cmcm", "property": "Bader charges", "method": {"name": "r²SCAN+rVV10, with Bader's analysis of the density", "program": "our DFT code", "known_error": "In our tests on over 100 crystals, our DFT code's and VASP's mean charges of an element differed by 0.01 e in the median, and by about 0.3 e at most, in perchlorates, where our DFT code's match a calculation with all the electrons."}, "notes": ["A Bader charge is not an oxidation state: in a salt it's usually smaller, and in an alloy it also counts how the atoms share the space.", "Our own script averages the atoms' charges, and gives any maximum of the density on a bond between two like atoms of a non-metal or metalloid to those atoms.", "The values leave out spin–orbit coupling.", "The remaining notes are on the crystal's structure and ground state.", "r²SCAN+rVV10 puts Cu's and Ag's filled d levels too high, so such a compound's gap is typically 0.6 to 1.1 eV too narrow, and can close."], "values": {"mean_charges_e": {"Ag": -0.05, "La": 1.69, "Sn": 0.82, "Te": -0.82}, "mean_basin_volumes_Å3": {"Ag": 22.4, "La": 23.0, "Sn": 26.6, "Te": 38.5}}, "structure": {"cell": {"a": 4.4, "b": 14.668, "c": 11.617}, "sites": [["Ag", "4c", 0, 0.477, 0.25], ["La", "4a", 0, 0, 0], ["Sn", "4c", 0, 0.7688, 0.25], ["Te", "4c", 0, 0.0984, 0.25], ["Te", "8f", 0, 0.3496, 0.0704]], "relaxed_in": "r²SCAN+rVV10", "starting_structure": "a calculated one from the Open Quantum Materials Database"}, "ground_state": {"method": "r²SCAN+rVV10", "program": "our DFT code", "energy_above_hull_meV_per_atom": 88, "magnetic_order": "none"}, "run_times": {"this_property": ["Our DFT code, r²SCAN+rVV10 single point with Bader charges (12 atoms, 120 k-points): 44 s on 4 vCPUs (AMD EPYC)."]}}